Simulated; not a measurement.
{"formula": "CaZrSi2O7", "space_group": "C2", "property": "point defect", "of": {"defect": "Ni on Zr's site"}, "method": {"name": "r²SCAN supercell at one k-point, searched from several starting structures in PBEsol, corrected for its size, and set against HSE06's band edges", "program": "VASP 6.6.1, with our DFT code for the band edges and the permittivity, and pydefect 0.10.1 for the correction", "known_error": "Twenty-nine levels of Ti to Cu, nearly all in tetrahedral semiconductors, were 0.2 eV from measured ones on average, but both in gaps of over 3.5 eV were 0.8 too high; formation energies were 0.5 eV off for Schottky and Frenkel pairs, nearly all in halides, and a like calculation of neutral oxygen vacancies was 0.8 eV off."}, "notes": ["Charges from +4 to −4 were calculated, in a supercell of 88 atoms whose images lie 10.5 Å apart. There, at one mean-value k-point, away from Γ, VASP relaxed 50 defect structures with PBEsol, and then, with r²SCAN, the best at each charge that the defect held. A relaxation stops, often at its first step in the second functional, once it is predicted to gain under 4 meV more in the first or 8 meV in the second, and that gain is counted. One that runs out of steps may have up to 50 meV left. The size correction (after Kumagai and Oba) uses a static permittivity of 8.8 to 15.3 by axis.", "Only the nearest neighbours are listed, so longer bonds may be left out.", "The remaining notes are on the crystal's structure and ground state.", "The gap in r²SCAN is typically 20 to 30% too narrow, by our tests."], "caution": "Some of these results are doubtful; see the notes after them.", "values": {"stable_charges": null, "transition_levels": null, "formation_energy_with_fermi_level_at_valence_band_top_eV": null, "formation_energy_with_fermi_level_in_mid_gap_eV": null}, "structure": {"cell": {"a": 6.855, "b": 8.675, "c": 4.69, "beta": 101.52}, "sites": [["Ca", "2a", 0, 0, 0], ["Zr", "2a", 0, 0.6084, 0], ["Si", "4c", 0.2132, 0.2858, 0.4186], ["O", "2b", 0, 0.2338, 0.5], ["O", "4c", 0.1247, 0.7929, 0.2802], ["O", "4c", 0.1909, 0.4469, 0.2366], ["O", "4c", 0.235, 0.6464, 0.7872]], "relaxed_in": "r²SCAN", "starting_structure": "a measured one from the Crystallography Open Database"}, "ground_state": {"method": "r²SCAN", "program": "our DFT code", "energy_above_hull_meV_per_atom": 9, "magnetic_order": "none"}, "notes_on_the_results": {"notes": ["The band edges are HSE06's, by our DFT code, 6.6 eV apart. Aligned by the mean electrostatic potential, HSE06's valence-band top lies 0.82 eV below r²SCAN's, and its conduction-band bottom 0.42 eV above r²SCAN's, whose gap is 5.36 eV with the supercell's settings. Unless it is said below, a deep level stays put while those edges move, so its depth changes by that edge's shift.", "The defect's levels aren't settled, since at a charge of −3 and −4 a run didn't finish or didn't settle.", "The study goes on without counting those runs of the defect, so none of the numbers below is settled. As the Fermi level rises through the gap, the defect's charge goes from +3 to 0, then −1, then −2. (+3/0) lies 0.85 eV above the valence-band top and 5.74 eV below the conduction-band bottom. It takes more than one electron at once (negative U), and there the charge +2 lies 0.61 eV higher and +1 lies 0.23 eV higher. (0/−1) lies 1.78 eV above the valence-band top and 4.81 eV below the conduction-band bottom. (−1/−2) lies 2.73 eV above the valence-band top and 3.87 eV below the conduction-band bottom.", "At a charge of −2, with two unpaired electrons and 88% of the atoms' spin on one Ni, it has 6 O at 2.06 to 2.18 Å, where Zr had 6 O at 2.08 to 2.14 Å. At a charge of −1, with one unpaired electron and 79% of the atoms' spin on one Ni, it has 6 O at 1.90 to 2.18 Å, where Zr had 6 O at 2.08 to 2.14 Å. At a charge of 0, it has 6 O at 1.91 to 2.02 Å, where Zr had 6 O at 2.08 to 2.14 Å. At a charge of +3, with one unpaired electron and 82% of the atoms' spin on two O, it has 6 O at 1.80 to 1.92 Å, where Zr had 6 O at 2.08 to 2.14 Å, and lies 0.4 Å off the site, and 2 O atoms have moved 1.2 to 1.4 Å off their sites, and two O have formed a bond of 1.30 Å.", "Formation energy, not settled: 1.18 eV with the Fermi level in mid-gap (0.70 eV at the valence-band top and −5.41 eV at the conduction-band bottom), under the conditions of growth that favour the defect most, with chemical potentials, counted from the elements at 0 K, of −1.23 eV for Ni and −9.18 eV for Zr, in equilibrium with O₂ gas at 1000 K and 1 bar, solid CaSiO₃ from the Materials Project, solid ZrSiO₄ from the Materials Project and solid CaNiSi₂O₆ from the Materials Project. Where the energy is below zero, the defect would form until it had moved the Fermi level. These energies put the crystal 9 meV per atom above its competing phases of other formulas, which is within the functional's error, so it is taken as level with them, which narrows the chemical potentials' range or fixes them.", "At a charge of −1 the defect can capture an electron from the conduction-band bottom, which frees 3.87 eV. Its luminescence isn't settled, since its levels aren't, so these numbers are only for information. The atoms then move, by 2.4 amu^½ Å in mass-weighted distance, and give 1.13 eV to phonons, so the emission peaks at 2.74 eV. Of that relaxation, 0.38 eV is the correction for the cell's size, mostly for the ions' polarisation beyond it. The motion and its forces are only those within the cell. By the forces that set off that motion, the phonons' mean energy is 87 meV, and so the Huang–Rhys factor is 13. That makes the band 0.74 eV wide at half its height in the cold, and 0.76 eV at 300 K. The two states' parabolas cross 1.7 eV up, which is the classical barrier to capture without light. Any error in HSE06's gap passes into these energies.", "At a charge of −3 and −4 at least one starting structure didn't settle, or rearranged the whole cell, and is left out. Where Ni has a partly filled d or f shell, its levels are less sure, since r²SCAN misplaces such a shell. The spin isn't settled, since with three unpaired electrons the charge of −1 lies only about 0.12 eV higher than with one. At a charge of +2 a state with two unpaired electrons lay lowest in PBEsol, but had some of its charge in a band. So the one that was kept, with no unpaired electrons, may be an excited state, and that charge more stable than it seems. At a charge of −3 a state with three unpaired electrons lay lowest in PBEsol, but had some of its charge in a band. So the one that was kept, with one unpaired electron, may be an excited state, and that charge more stable than it seems."]}, "run_times": {"this_property": ["Our DFT code, r²SCAN single point (11 atoms, 75 k-points): 9 s on 4 vCPUs (AMD EPYC).", "Our DFT code, HSE06 single point with band energies (11 atoms, 36 k-points, bands at 3 k-points): 34 s on 16 vCPUs (AMD EPYC).", "Our DFT code, r²SCAN single point with band energies (11 atoms, 144 k-points, bands at 4 k-points): 11 s on 4 vCPUs (AMD EPYC).", "Our DFT code, r²SCAN DFPT Γ-point phonons, permittivity and Born charges with their ground state (11 atoms, 75 k-points, further k-points of its own for the field's response): 24 s on 16 vCPUs (AMD EPYC).", "pydefect, finite-size charge corrections, 55 runs: 2 to 3 s each on 4 vCPUs, summing to 2.1 min.", "Its runs, timed or not, include those on the perfect crystal, and any on an element, but not those behind its hull of competing phases."]}}